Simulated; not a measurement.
{"formula": "UO2Cl2", "space_group": "Pnma", "property": "point defect", "of": {"defect": "F on O's site", "site": ["O", "4c", 0.2999, 0.25, 0.9449]}, "method": {"name": "HSE06 supercell at one k-point, with the atoms held where r²SCAN left them after a search in PBEsol, and corrected for its size", "program": "VASP 6.6.1, with our DFT code for the band gap and the permittivities, and pydefect 0.10.1 for the correction"}, "notes": ["Charges from +1 to −1 were calculated, in a supercell of 60 atoms whose images lie 10.3 Å apart. There, at one mean-value k-point, away from Γ, VASP relaxed eleven defect structures with PBEsol, and then, with r²SCAN, the best at each charge that the defect held. A relaxation stops, often at its first step in the second functional, once it is predicted to gain under 4 meV more in the first or 8 meV in the second, and that gain is counted. One that runs out of steps may have up to 50 meV left. The size correction (after Kumagai and Oba) uses a static permittivity of 5.3 to 14.3 by axis. Of two sites it is on the one that is lowest at a charge of +1, by 0.24 eV in PBEsol. Its other charges were started only there, and on another site its levels may differ.", "The remaining notes are on the crystal's structure and ground state.", "Where empty 5f levels set the gap, that in r²SCAN can be far narrower than a hybrid functional's, and we haven't tested it against measurement.", "With spin–orbit coupling a gap in r²SCAN is usually too narrow, so it needn't be nearer the real one than the gap without."], "caution": "Some of these results are doubtful; see the notes after them.", "values": {"stable_charges": null, "transition_levels": null}, "structure": {"cell": {"a": 5.792, "b": 8.471, "c": 8.79}, "sites": [["U", "4c", 0.0665, 0.25, 0.0699], ["O", "4c", 0.2999, 0.25, 0.9449], ["O", "4c", 0.3334, 0.25, 0.2908], ["Cl", "8d", 0.1824, 0.558, 0.1256]], "relaxed_in": "r²SCAN", "starting_structure": "a measured one from the Crystallography Open Database"}, "ground_state": {"method": "r²SCAN", "program": "our DFT code", "energy_above_hull_meV_per_atom": 0, "magnetic_order": "none"}, "notes_on_the_results": {"notes": ["VASP then ran HSE06 on three of the defect's structures and on the perfect cell, with the atoms held. Those are the states that were stable in r²SCAN or might become so, and the hybrid hasn't tested any other charge. The valence-band top is the perfect cell's highest level, moved by r²SCAN's step from its k-point to the true top, and the gap of 3.4 eV is HSE06's by our DFT code. These values leave out spin–orbit coupling, which narrows the ground state's gap by 0.34 eV.", "Its levels in HSE06 aren't settled, since not every run finished soundly.", "Counting from the valence-band top, the study from r²SCAN's energies, in the same gap, has (+1/0) at 1.33 eV; (0/−1) at 3.24 eV. Not all of that study's levels are settled.", "These further numbers aren't settled. By HSE06's own states, at +1 and 0, (+1/0) lies 1.03 eV above the valence-band top."], "on_the_method": {"known_error": "Twenty donors' levels were 0.13 eV from measured ones on average, but the eight deeper than 0.1 eV were 0.3 off and the worst 1.2."}}, "run_times": {"this_property": ["Our DFT code, r²SCAN single point (20 atoms, 24 k-points): 41 s on 4 vCPUs (AMD EPYC).", "Our DFT code, HSE06 single point with band energies (20 atoms, 36 k-points, bands at 3 k-points): 5.5 min on 16 vCPUs (Intel Xeon).", "Our DFT code, r²SCAN single point with band energies (20 atoms, 54 k-points, bands at 4 k-points): 10 s on 4 vCPUs (AMD EPYC).", "Our DFT code, r²SCAN DFPT Γ-point phonons, permittivity and Born charges with their ground state (20 atoms, 54 k-points, 96-point k-mesh for the field's response in a reduced basis): 18 min on 16 vCPUs (Intel Xeon).", "pydefect, finite-size charge corrections, 12 runs: 2 to 3 s each on 4 vCPUs (AMD EPYC), summing to 25 s.", "Its runs, timed or not, include those on the perfect crystal, and the semilocal search for the defect's structures."]}}